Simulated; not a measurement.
{"material": "amorphous SiZrO₄ on GaN", "family": "amorphous insulators on GaN and silicon carbide", "design": {"channel": "GaN", "host": "Zr", "guest": "Si", "share": 0.5, "nitrogen": 0}, "what": "one periodic stack of amorphous SiZrO₄ and GaN(0001), with two interfaces", "formula": "Ga120Zr19H18N120O85Si19", "method": "Quenched from the melt with the learned potential PET-MAD, and partly relaxed in r²SCAN with the channel's inner planes held. The barriers use this stack's line-up, HSE06 edges for the channel, and dielectric-dependent PBE0 edges for the vibrating glass. The channel is two mirrored halves, whose backs are capped with hydrogen and face each other across a gap.", "check_against_measurements": {"summary": "Barriers for holes were compared with 18 photoemission values from three groups, mostly of simple oxides on GaN. A change of insulator within one group's values was 0.63 eV off, against 1.03 eV for predicting no change, but among the metal oxides alone it was hardly better than predicting no change. Barriers for electrons failed the same check (1.6 eV off, no better than no change), and oxynitrides, the interface's own dipole and the other properties are unchecked.", "properties": {"barrier for holes": {"bar": "missed, with an error in a change of 0.63 eV, where 0.5 was allowed and predicting no change gives 1.03", "least_change_taken_as_resolved": "0.65 eV"}}, "failed": {"barrier for electrons": "an error in a change of 1.63 eV, against a bar of 0.50 and 1.60 for predicting no change"}}, "known_limit": "Against 12 measured cases on GaN and SiC, ten of this method's conduction edges were within about 0.8 eV, as often high as low. MgO's was about 3 eV too low, and that of an oxide of Al and Ti 1.5 eV too high. So a change in the barrier for electrons between insulators was no better than predicting none.", "caveats": ["By our own rule, a cell is partly crystallised if its cations' strongest Bragg peak is over half a perfect crystal's. Glassy ones have 0.15 to 0.4 of it, and some lie between.", "The hybrid's gaps of these glasses can miss those of real films by about 2 eV either way. Silica's is 9.9 eV against a measured 8.9 (Afanas'ev and Stesmans, 2000), and MgO's barriers on GaN are 2.3 eV for holes and 0.1 for electrons, against a measured 1.2 and 2.8 (Supardan and colleagues, 2019)."], "against_photoemission": "This very pair wasn't compared. In the check's SiO₂ on GaN, the barrier for holes is within 0.1 eV of the median of 2 series of measurements (whose values span 1.2 eV). In the check's ZrO₂ on GaN, the insulator's conduction edge over the channel's valence edge is 0.32 eV below one group's measured value, and the barrier for holes is 0.75 eV above one group's measured value. This design may miss by another amount.", "quench_ps": 13.8, "partly_crystallised": false, "strongest_bragg_peak_of_the_cations": 0.218, "barriers_ev": {"electrons": 1.943, "holes": 2.211}, "r2scan_gap_at_one_k_point_ev": 2.431, "largest_force_left_ev_angstrom": 0.077, "structure_from_learned_potential": {"lattice_angstrom": [[9.567, 5.524, 0.0], [-9.567, 5.524, 0.0], [0.0, 0.0, 47.087]], "sites_fractional": [["Ga", 0.0024, 0.5024, 0.5931], ["Ga", 0.1712, 0.8379, 0.5951], ["Ga", 0.9965, 0.002, 0.5938], ["Ga", 0.1713, 0.3425, 0.5964], ["Ga", 0.3351, 0.6791, 0.596], ["Ga", 0.3336, 0.1719, 0.5975], ["Ga", 0.5019, 0.5038, 0.5979], ["Ga", 0.6571, 0.8302, 0.5963], ["Ga", 0.5042, 0.0118, 0.597], ["Ga", 0.6696, 0.3406, 0.5956], ["Ga", 0.836, 0.6706, 0.5925], ["Ga", 0.843, 0.1705, 0.5962], ["N", 0.1657, 0.6708, 0.581], ["N", 0.3357, 0.0069, 0.5825], ["N", 0.1652, 0.1697, 0.5831], ["N", 0.3406, 0.5125, 0.5828], ["N", 0.5017, 0.8451, 0.5816], ["N", 0.5016, 0.3382, 0.5827], ["N", 0.6681, 0.6693, 0.5824], ["N", 0.827, 0.9956, 0.5822], ["N", 0.6757, 0.1751, 0.5837], ["N", 0.8335, 0.5036, 0.5807], ["N", 0.0028, 0.8384, 0.5814], ["N", 0.0045, 0.3367, 0.5812], ["Ga", 0.1671, 0.6674, 0.5402], ["Ga", 0.3342, 0.0013, 0.5412], ["Ga", 0.1672, 0.1676, 0.5412], ["Ga", 0.3349, 0.5023, 0.5414], ["Ga", 0.5001, 0.8351, 0.5408], ["Ga", 0.5002, 0.3343, 0.5413], ["Ga", 0.6658, 0.6667, 0.5409], ["Ga", 0.8315, 0.9988, 0.5408], ["Ga", 0.668, 0.1675, 0.5415], ["Ga", 0.8329, 0.4997, 0.5399], ["Ga", 0.0009, 0.8341, 0.5401], ["Ga", 0.0008, 0.3333, 0.5404], ["N", 0.0, 0.5, 0.5271], ["N", 0.1667, 0.8333, 0.5271], ["N", 0.0, 0.0, 0.5271], ["N", 0.1667, 0.3333, 0.5271], ["N", 0.3333, 0.6667, 0.5271], ["N", 0.3333, 0.1667, 0.5271], ["N", 0.5, 0.5, 0.5271], ["N", 0.6667, 0.8333, 0.5271], ["N", 0.5, 0.0, 0.5271], ["N", 0.6667, 0.3333, 0.5271], ["N", 0.8333, 0.6667, 0.5271], ["N", 0.8333, 0.1667, 0.5271], ["Ga", 0.0, 0.5, 0.4855], ["Ga", 0.1667, 0.8333, 0.4855], ["Ga", 0.0, 0.0, 0.4855], ["Ga", 0.1667, 0.3333, 0.4855], ["Ga", 0.3333, 0.6667, 0.4855], ["Ga", 0.3333, 0.1667, 0.4855], ["Ga", 0.5, 0.5, 0.4855], ["Ga", 0.6667, 0.8333, 0.4855], ["Ga", 0.5, 0.0, 0.4855], ["Ga", 0.6667, 0.3333, 0.4855], ["Ga", 0.8333, 0.6667, 0.4855], ["Ga", 0.8333, 0.1667, 0.4855], ["N", 0.1667, 0.6667, 0.472], ["N", 0.3333, 1.0, 0.472], ["N", 0.1667, 0.1667, 0.472], ["N", 0.3333, 0.5, 0.472], ["N", 0.5, 0.8333, 0.472], ["N", 0.5, 0.3333, 0.472], ["N", 0.6667, 0.6667, 0.472], ["N", 0.8333, 1.0, 0.472], ["N", 0.6667, 0.1667, 0.472], ["N", 0.8333, 0.5, 0.472], ["N", 0.0, 0.8333, 0.472], ["N", 1.0, 0.3333, 0.472], ["Ga", 0.1667, 0.6667, 0.4304], ["Ga", 0.3333, 1.0, 0.4304], ["Ga", 0.1667, 0.1667, 0.4304], ["Ga", 0.3333, 0.5, 0.4304], ["Ga", 0.5, 0.8333, 0.4304], ["Ga", 0.5, 0.3333, 0.4304], ["Ga", 0.6667, 0.6667, 0.4304], ["Ga", 0.8333, 1.0, 0.4304], ["Ga", 0.6667, 0.1667, 0.4304], ["Ga", 0.8333, 0.5, 0.4304], ["Ga", 0.0, 0.8333, 0.4304], ["Ga", 1.0, 0.3333, 0.4304], ["N", 0.0, 0.5, 0.4168], ["N", 0.1667, 0.8333, 0.4168], ["N", 0.0, 0.0, 0.4168], ["N", 0.1667, 0.3333, 0.4168], ["N", 0.3333, 0.6667, 0.4168], ["N", 0.3333, 0.1667, 0.4168], ["N", 0.5, 0.5, 0.4168], ["N", 0.6667, 0.8333, 0.4168], ["N", 0.5, 0.0, 0.4168], ["N", 0.6667, 0.3333, 0.4168], ["N", 0.8333, 0.6667, 0.4168], ["N", 0.8333, 0.1667, 0.4168], ["Ga", 0.0, 0.5, 0.3752], ["Ga", 0.1667, 0.8333, 0.3752], ["Ga", 0.0, 0.0, 0.3752], ["Ga", 0.1667, 0.3333, 0.3752], ["Ga", 0.3333, 0.6667, 0.3752], ["Ga", 0.3333, 0.1667, 0.3752], ["Ga", 0.5, 0.5, 0.3752], ["Ga", 0.6667, 0.8333, 0.3752], ["Ga", 0.5, 0.0, 0.3752], ["Ga", 0.6667, 0.3333, 0.3752], ["Ga", 0.8333, 0.6667, 0.3752], ["Ga", 0.8333, 0.1667, 0.3752], ["N", 0.1667, 0.6667, 0.3616], ["N", 0.3333, 1.0, 0.3616], ["N", 0.1667, 0.1667, 0.3616], ["N", 0.3333, 0.5, 0.3616], ["N", 0.5, 0.8333, 0.3616], ["N", 0.5, 0.3333, 0.3616], ["N", 0.6667, 0.6667, 0.3616], ["N", 0.8333, 1.0, 0.3616], ["N", 0.6667, 0.1667, 0.3616], ["N", 0.8333, 0.5, 0.3616], ["N", 0.0, 0.8333, 0.3616], ["N", 1.0, 0.3333, 0.3616], ["H", 0.3333, 1.0, 0.34], ["H", 0.1667, 0.1667, 0.34], ["H", 0.3333, 0.5, 0.34], ["H", 0.5, 0.8333, 0.34], ["H", 0.6667, 0.6667, 0.34], ["H", 0.6667, 0.1667, 0.34], ["H", 0.8333, 0.5, 0.34], ["H", 0.0, 0.8333, 0.34], ["H", 1.0, 0.3333, 0.34], ["Ga", 0.0028, 0.4998, 0.9991], ["Ga", 0.1676, 0.8294, 0.0003], ["Ga", 0.0034, 0.9997, 0.0001], ["Ga", 0.1651, 0.33, 0.9999], ["Ga", 0.3346, 0.6634, 0.0022], ["Ga", 0.3336, 0.1665, 0.0006], ["Ga", 0.4974, 0.4937, 0.0013], ["Ga", 0.6623, 0.8257, 0.0033], ["Ga", 0.498, 0.9985, 0.9994], ["Ga", 0.6704, 0.3388, 0.9983], ["Ga", 0.834, 0.6664, 0.0016], ["Ga", 0.828, 0.1569, 0.9982], ["N", 0.1688, 0.665, 0.0143], ["N", 0.3333, 0.9987, 0.0131], ["N", 0.1652, 0.1649, 0.0146], ["N", 0.3309, 0.4934, 0.0147], ["N", 0.4987, 0.8334, 0.0151], ["N", 0.5016, 0.3309, 0.0139], ["N", 0.6645, 0.6611, 0.0149], ["N", 0.8335, 0.9939, 0.0134], ["N", 0.6665, 0.1681, 0.0121], ["N", 0.8384, 0.5017, 0.0138], ["N", 0.0022, 0.8341, 0.014], ["N", 0.9947, 0.3261, 0.0122], ["Ga", 0.1665, 0.6663, 0.0553], ["Ga", 0.3336, 0.9998, 0.0548], ["Ga", 0.1665, 0.1667, 0.0553], ["Ga", 0.3328, 0.4985, 0.0556], ["Ga", 0.4994, 0.8338, 0.0558], ["Ga", 0.5007, 0.333, 0.055], ["Ga", 0.6665, 0.6657, 0.0559], ["Ga", 0.8343, 0.0001, 0.055], ["Ga", 0.667, 0.1674, 0.0541], ["Ga", 0.8342, 0.4998, 0.0549], ["Ga", 0.0006, 0.834, 0.0552], ["Ga", 0.9991, 0.3322, 0.0542], ["N", 0.0, 0.5, 0.0687], ["N", 0.1667, 0.8333, 0.0687], ["N", 0.0, 0.0, 0.0687], ["N", 0.1667, 0.3333, 0.0687], ["N", 0.3333, 0.6667, 0.0687], ["N", 0.3333, 0.1667, 0.0687], ["N", 0.5, 0.5, 0.0687], ["N", 0.6667, 0.8333, 0.0687], ["N", 0.5, 0.0, 0.0687], ["N", 0.6667, 0.3333, 0.0687], ["N", 0.8333, 0.6667, 0.0687], ["N", 0.8333, 0.1667, 0.0687], ["Ga", 0.0, 0.5, 0.1103], ["Ga", 0.1667, 0.8333, 0.1103], ["Ga", 0.0, 0.0, 0.1103], ["Ga", 0.1667, 0.3333, 0.1103], ["Ga", 0.3333, 0.6667, 0.1103], ["Ga", 0.3333, 0.1667, 0.1103], ["Ga", 0.5, 0.5, 0.1103], ["Ga", 0.6667, 0.8333, 0.1103], ["Ga", 0.5, 0.0, 0.1103], ["Ga", 0.6667, 0.3333, 0.1103], ["Ga", 0.8333, 0.6667, 0.1103], ["Ga", 0.8333, 0.1667, 0.1103], ["N", 0.1667, 0.6667, 0.1239], ["N", 0.3333, 1.0, 0.1239], ["N", 0.1667, 0.1667, 0.1239], ["N", 0.3333, 0.5, 0.1239], ["N", 0.5, 0.8333, 0.1239], ["N", 0.5, 0.3333, 0.1239], ["N", 0.6667, 0.6667, 0.1239], ["N", 0.8333, 1.0, 0.1239], ["N", 0.6667, 0.1667, 0.1239], ["N", 0.8333, 0.5, 0.1239], ["N", 0.0, 0.8333, 0.1239], ["N", 1.0, 0.3333, 0.1239], ["Ga", 0.1667, 0.6667, 0.1655], ["Ga", 0.3333, 1.0, 0.1655], ["Ga", 0.1667, 0.1667, 0.1655], ["Ga", 0.3333, 0.5, 0.1655], ["Ga", 0.5, 0.8333, 0.1655], ["Ga", 0.5, 0.3333, 0.1655], ["Ga", 0.6667, 0.6667, 0.1655], ["Ga", 0.8333, 1.0, 0.1655], ["Ga", 0.6667, 0.1667, 0.1655], ["Ga", 0.8333, 0.5, 0.1655], ["Ga", 0.0, 0.8333, 0.1655], ["Ga", 1.0, 0.3333, 0.1655], ["N", 0.0, 0.5, 0.1791], ["N", 0.1667, 0.8333, 0.1791], ["N", 0.0, 0.0, 0.1791], ["N", 0.1667, 0.3333, 0.1791], ["N", 0.3333, 0.6667, 0.1791], ["N", 0.3333, 0.1667, 0.1791], ["N", 0.5, 0.5, 0.1791], ["N", 0.6667, 0.8333, 0.1791], ["N", 0.5, 0.0, 0.1791], ["N", 0.6667, 0.3333, 0.1791], ["N", 0.8333, 0.6667, 0.1791], ["N", 0.8333, 0.1667, 0.1791], ["Ga", 0.0, 0.5, 0.2206], ["Ga", 0.1667, 0.8333, 0.2206], ["Ga", 0.0, 0.0, 0.2206], ["Ga", 0.1667, 0.3333, 0.2206], ["Ga", 0.3333, 0.6667, 0.2206], ["Ga", 0.3333, 0.1667, 0.2206], ["Ga", 0.5, 0.5, 0.2206], ["Ga", 0.6667, 0.8333, 0.2206], ["Ga", 0.5, 0.0, 0.2206], ["Ga", 0.6667, 0.3333, 0.2206], ["Ga", 0.8333, 0.6667, 0.2206], ["Ga", 0.8333, 0.1667, 0.2206], ["N", 0.1667, 0.6667, 0.2342], ["N", 0.3333, 1.0, 0.2342], ["N", 0.1667, 0.1667, 0.2342], ["N", 0.3333, 0.5, 0.2342], ["N", 0.5, 0.8333, 0.2342], ["N", 0.5, 0.3333, 0.2342], ["N", 0.6667, 0.6667, 0.2342], ["N", 0.8333, 1.0, 0.2342], ["N", 0.6667, 0.1667, 0.2342], ["N", 0.8333, 0.5, 0.2342], ["N", 0.0, 0.8333, 0.2342], ["N", 1.0, 0.3333, 0.2342], ["H", 0.3333, 1.0, 0.2559], ["H", 0.1667, 0.1667, 0.2559], ["H", 0.3333, 0.5, 0.2559], ["H", 0.5, 0.8333, 0.2559], ["H", 0.6667, 0.6667, 0.2559], ["H", 0.6667, 0.1667, 0.2559], ["H", 0.8333, 0.5, 0.2559], ["H", 0.0, 0.8333, 0.2559], ["H", 1.0, 0.3333, 0.2559], ["O", 0.5094, 0.9798, 0.9604], ["O", 0.8878, 0.3969, 0.7519], ["O", 0.6951, 0.3852, 0.6357], ["Zr", 0.435, 0.9546, 0.7815], ["Si", 0.6951, 0.427, 0.8671], ["Zr", 0.8984, 0.7619, 0.871], ["O", 0.4017, 0.6327, 0.7421], ["O", 0.9375, 0.1939, 0.8061], ["Zr", 0.2952, 0.9859, 0.7248], ["O", 0.4145, 0.3301, 0.6862], ["O", 0.4187, 0.0802, 0.8152], ["O", 0.8537, 0.6024, 0.7322], ["Si", 0.6693, 0.87, 0.6921], ["Si", 0.7692, 0.0932, 0.8046], ["O", 0.9991, 0.8311, 0.6801], ["O", 0.1422, 0.2827, 0.7596], ["O", 0.9753, 0.4933, 0.631], ["Zr", 0.1989, 0.9565, 0.8312], ["O", 0.4447, 0.7866, 0.7904], ["O", 0.88, 0.6625, 0.911], ["O", 0.2343, 0.6014, 0.8519], ["O", 0.2437, 0.101, 0.8618], ["O", 0.153, 0.8673, 0.6339], ["O", 0.6503, 0.7206, 0.6819], ["Si", 0.2545, 0.7238, 0.8736], ["O", 0.8683, 0.186, 0.7299], ["O", 0.3496, 0.6343, 0.9641], ["Si", 0.1843, 0.1786, 0.949], ["Si", 0.9349, 0.0753, 0.6554], ["Si", 0.8224, 0.0347, 0.7443], ["O", 0.9232, 0.6017, 0.7842], ["O", 0.96, 0.9528, 0.6354], ["O", 0.6622, 0.3792, 0.7592], ["Zr", 0.8483, 0.2725, 0.8978], ["O", 0.3207, 0.1849, 0.9627], ["O", 0.0454, 0.0197, 0.9591], ["Zr", 0.5031, 0.0279, 0.9024], ["Zr", 0.3827, 0.8902, 0.6593], ["Si", 0.2135, 0.0654, 0.8951], ["O", 0.5128, 0.8572, 0.6888], ["O", 0.613, 0.8068, 0.9637], ["O", 0.8367, 0.6996, 0.9631], ["Zr", 0.171, 0.53, 0.9324], ["O", 0.3693, 0.048, 0.6852], ["Si", 0.0037, 0.8344, 0.6466], ["O", 0.2307, 0.7715, 0.69], ["O", 0.6712, 0.1621, 0.8103], ["O", 0.1238, 0.1013, 0.7985], ["O", 0.0408, 0.364, 0.9111], ["O", 0.2268, 0.8656, 0.7936], ["O", 0.3547, 0.2084, 0.6352], ["O", 0.6132, 0.9214, 0.9169], ["O", 0.9059, 0.1599, 0.6316], ["Zr", 0.2554, 0.3482, 0.6708], ["O", 0.5933, 0.3253, 0.8415], ["O", 0.1903, 0.5651, 0.7763], ["O", 0.7255, 0.0337, 0.7722], ["Zr", 0.6907, 0.5285, 0.934], ["O", 0.7129, 0.9046, 0.7255], ["O", 0.3295, 0.8398, 0.7462], ["O", 0.1803, 0.4292, 0.7041], ["O", 0.4233, 0.8179, 0.881], ["Zr", 0.0626, 0.386, 0.74], ["Zr", 0.3142, 0.6524, 0.7068], ["O", 0.2087, 0.3778, 0.6334], ["Si", 0.8531, 0.5086, 0.6452], ["Zr", 0.0089, 0.8201, 0.9396], ["Zr", 0.5485, 0.7304, 0.8891], ["Si", 0.06, 0.1708, 0.8212], ["O", 0.1007, 0.8307, 0.7362], ["O", 0.7885, 0.0856, 0.9611], ["O", 0.0586, 0.9208, 0.899], ["O", 0.2199, 0.8313, 0.8575], ["O", 0.5311, 0.5227, 0.637], ["O", 0.1964, 0.1786, 0.9146], ["Zr", 0.1168, 0.7051, 0.7669], ["Zr", 0.0056, 0.681, 0.7037], ["O", 0.5925, 0.7845, 0.6333], ["O", 0.6875, 0.3974, 0.9617], ["O", 0.98, 0.0565, 0.8459], ["O", 0.7618, 0.5839, 0.8554], ["O", 0.8778, 0.6738, 0.6336], ["O", 0.3247, 0.7492, 0.6306], ["Si", 0.5606, 0.1706, 0.8337], ["O", 0.3288, 0.0331, 0.9087], ["O", 0.9547, 0.0212, 0.7543], ["O", 0.6224, 0.4159, 0.8977], ["O", 0.7963, 0.9935, 0.6747], ["O", 0.4885, 0.5854, 0.8602], ["O", 0.9984, 0.8318, 0.8355], ["O", 0.496, 0.0921, 0.7479], ["O", 0.1635, 0.3074, 0.9603], ["Si", 0.3638, 0.6317, 0.7752], ["O", 0.5528, 0.0916, 0.8627], ["O", 0.6449, 0.256, 0.6964], ["O", 0.5147, 0.5223, 0.9619], ["O", 0.396, 0.5368, 0.7962], ["O", 0.1116, 0.5909, 0.7275], ["O", 0.507, 0.0593, 0.6356], ["Si", 0.8209, 0.9966, 0.8562], ["O", 0.669, 0.1893, 0.918], ["Zr", 0.4977, 0.241, 0.6647], ["Si", 0.5408, 0.6521, 0.6549], ["Si", 0.1197, 0.1273, 0.7631], ["O", 0.1499, 0.815, 0.9616], ["O", 0.0735, 0.16, 0.6739], ["Si", 0.4913, 0.6439, 0.9468], ["O", 0.0394, 0.512, 0.9614], ["O", 0.8205, 0.391, 0.8709], ["O", 0.2323, 0.1039, 0.7465], ["O", 0.8164, 0.1068, 0.8767], ["O", 0.1726, 0.6672, 0.9034], ["O", 0.1803, 0.3091, 0.8348], ["O", 0.389, 0.6022, 0.9175], ["Si", 0.8219, 0.5028, 0.7593], ["Si", 0.6402, 0.9613, 0.9503], ["O", 0.3877, 0.5876, 0.6718], ["Zr", 0.3269, 0.5059, 0.8353], ["Zr", 0.6875, 0.2408, 0.734], ["O", 0.7646, 0.8461, 0.8719], ["O", 0.6291, 0.6783, 0.9226], ["O", 0.7252, 0.9697, 0.8278], ["O", 0.8764, 0.525, 0.6783]]}, "structure_after_r2scan": {"lattice_angstrom": [[9.567, 5.524, 0.0], [-9.567, 5.524, 0.0], [0.0, 0.0, 47.087]], "sites_fractional": [["Ga", 0.999, 0.4993, 0.5935], ["Ga", 0.1673, 0.8353, 0.5953], ["Ga", 0.9932, 0.9995, 0.5939], ["Ga", 0.1683, 0.3396, 0.5961], ["Ga", 0.3316, 0.6764, 0.5963], ["Ga", 0.3309, 0.1689, 0.5971], ["Ga", 0.4988, 0.5008, 0.598], ["Ga", 0.6529, 0.8262, 0.5965], ["Ga", 0.5015, 0.009, 0.5971], ["Ga", 0.6663, 0.3381, 0.5958], ["Ga", 0.8329, 0.6677, 0.5924], ["Ga", 0.8389, 0.1672, 0.5962], ["N", 0.1621, 0.6683, 0.5812], ["N", 0.3324, 0.0033, 0.5826], ["N", 0.1622, 0.1669, 0.583], ["N", 0.3376, 0.5098, 0.5831], ["N", 0.4984, 0.8422, 0.5818], ["N", 0.499, 0.336, 0.5827], ["N", 0.6651, 0.6663, 0.5826], ["N", 0.8238, 0.9926, 0.5823], ["N", 0.6725, 0.1731, 0.5838], ["N", 0.8307, 0.5013, 0.5807], ["N", 0.9997, 0.8362, 0.5816], ["N", 0.0009, 0.3338, 0.5814], ["Ga", 0.1666, 0.6671, 0.5404], ["Ga", 0.3337, 0.0007, 0.5412], ["Ga", 0.1668, 0.1672, 0.5411], ["Ga", 0.3345, 0.5021, 0.5415], ["Ga", 0.4997, 0.8348, 0.5409], ["Ga", 0.4999, 0.3342, 0.5413], ["Ga", 0.6654, 0.6664, 0.5409], ["Ga", 0.8311, 0.9985, 0.5408], ["Ga", 0.6675, 0.1673, 0.5415], ["Ga", 0.8327, 0.4995, 0.5399], ["Ga", 0.0007, 0.8339, 0.5401], ["Ga", 0.0004, 0.3331, 0.5405], ["N", 0.0, 0.5, 0.5271], ["N", 0.1667, 0.8333, 0.5271], ["N", 0.0, 0.0, 0.5271], ["N", 0.1667, 0.3333, 0.5271], ["N", 0.3333, 0.6667, 0.5271], ["N", 0.3333, 0.1667, 0.5271], ["N", 0.5, 0.5, 0.5271], ["N", 0.6667, 0.8333, 0.5271], ["N", 0.5, 0.0, 0.5271], ["N", 0.6667, 0.3333, 0.5271], ["N", 0.8333, 0.6667, 0.5271], ["N", 0.8333, 0.1667, 0.5271], ["Ga", 0.0, 0.5, 0.4855], ["Ga", 0.1667, 0.8333, 0.4855], ["Ga", 0.0, 0.0, 0.4855], ["Ga", 0.1667, 0.3333, 0.4855], ["Ga", 0.3333, 0.6667, 0.4855], ["Ga", 0.3333, 0.1667, 0.4855], ["Ga", 0.5, 0.5, 0.4855], ["Ga", 0.6667, 0.8333, 0.4855], ["Ga", 0.5, 0.0, 0.4855], ["Ga", 0.6667, 0.3333, 0.4855], ["Ga", 0.8333, 0.6667, 0.4855], ["Ga", 0.8333, 0.1667, 0.4855], ["N", 0.1667, 0.6667, 0.472], ["N", 0.3333, 1.0, 0.472], ["N", 0.1667, 0.1667, 0.472], ["N", 0.3333, 0.5, 0.472], ["N", 0.5, 0.8333, 0.472], ["N", 0.5, 0.3333, 0.472], ["N", 0.6667, 0.6667, 0.472], ["N", 0.8333, 1.0, 0.472], ["N", 0.6667, 0.1667, 0.472], ["N", 0.8333, 0.5, 0.472], ["N", 0.0, 0.8333, 0.472], ["N", 1.0, 0.3333, 0.472], ["Ga", 0.1667, 0.6667, 0.4304], ["Ga", 0.3333, 1.0, 0.4304], ["Ga", 0.1667, 0.1667, 0.4304], ["Ga", 0.3333, 0.5, 0.4304], ["Ga", 0.5, 0.8333, 0.4304], ["Ga", 0.5, 0.3333, 0.4304], ["Ga", 0.6667, 0.6667, 0.4304], ["Ga", 0.8333, 1.0, 0.4304], ["Ga", 0.6667, 0.1667, 0.4304], ["Ga", 0.8333, 0.5, 0.4304], ["Ga", 0.0, 0.8333, 0.4304], ["Ga", 1.0, 0.3333, 0.4304], ["N", 0.0, 0.5, 0.4168], ["N", 0.1667, 0.8333, 0.4168], ["N", 0.0, 0.0, 0.4168], ["N", 0.1667, 0.3333, 0.4168], ["N", 0.3333, 0.6667, 0.4168], ["N", 0.3333, 0.1667, 0.4168], ["N", 0.5, 0.5, 0.4168], ["N", 0.6667, 0.8333, 0.4168], ["N", 0.5, 0.0, 0.4168], ["N", 0.6667, 0.3333, 0.4168], ["N", 0.8333, 0.6667, 0.4168], ["N", 0.8333, 0.1667, 0.4168], ["Ga", 0.0, 0.5, 0.3752], ["Ga", 0.1667, 0.8333, 0.3752], ["Ga", 0.0, 0.0, 0.3752], ["Ga", 0.1667, 0.3333, 0.3752], ["Ga", 0.3333, 0.6667, 0.3752], ["Ga", 0.3333, 0.1667, 0.3752], ["Ga", 0.5, 0.5, 0.3752], ["Ga", 0.6667, 0.8333, 0.3752], ["Ga", 0.5, 0.0, 0.3752], ["Ga", 0.6667, 0.3333, 0.3752], ["Ga", 0.8333, 0.6667, 0.3752], ["Ga", 0.8333, 0.1667, 0.3752], ["N", 0.1667, 0.6667, 0.3616], ["N", 0.3333, 1.0, 0.3616], ["N", 0.1667, 0.1667, 0.3616], ["N", 0.3333, 0.5, 0.3616], ["N", 0.5, 0.8333, 0.3616], ["N", 0.5, 0.3333, 0.3616], ["N", 0.6667, 0.6667, 0.3616], ["N", 0.8333, 1.0, 0.3616], ["N", 0.6667, 0.1667, 0.3616], ["N", 0.8333, 0.5, 0.3616], ["N", 0.0, 0.8333, 0.3616], ["N", 1.0, 0.3333, 0.3616], ["H", 0.3333, 1.0, 0.34], ["H", 0.1667, 0.1667, 0.34], ["H", 0.3333, 0.5, 0.34], ["H", 0.5, 0.8333, 0.34], ["H", 0.6667, 0.6667, 0.34], ["H", 0.6667, 0.1667, 0.34], ["H", 0.8333, 0.5, 0.34], ["H", 0.0, 0.8333, 0.34], ["H", 1.0, 0.3333, 0.34], ["Ga", 0.0051, 0.4999, 0.9987], ["Ga", 0.1694, 0.8296, 0.9998], ["Ga", 0.0052, 0.0001, 0.0001], ["Ga", 0.1667, 0.3298, 0.9996], ["Ga", 0.3365, 0.6635, 0.0018], ["Ga", 0.3356, 0.1667, 0.0006], ["Ga", 0.4991, 0.4939, 0.0013], ["Ga", 0.6644, 0.8261, 0.0033], ["Ga", 0.5001, 0.9982, 0.9991], ["Ga", 0.672, 0.3384, 0.9982], ["Ga", 0.8353, 0.6662, 0.0016], ["Ga", 0.8294, 0.1567, 0.9981], ["N", 0.1708, 0.6654, 0.014], ["N", 0.3352, 0.9986, 0.0128], ["N", 0.167, 0.1652, 0.0144], ["N", 0.3323, 0.4933, 0.0145], ["N", 0.5006, 0.8333, 0.0149], ["N", 0.5035, 0.3312, 0.0138], ["N", 0.6661, 0.6614, 0.0148], ["N", 0.8354, 0.9939, 0.0135], ["N", 0.6681, 0.1678, 0.012], ["N", 0.8404, 0.5016, 0.0135], ["N", 0.004, 0.8342, 0.0137], ["N", 0.9966, 0.3261, 0.0119], ["Ga", 0.1668, 0.6664, 0.0551], ["Ga", 0.3338, 0.9997, 0.0546], ["Ga", 0.1666, 0.1668, 0.0553], ["Ga", 0.3328, 0.4985, 0.0555], ["Ga", 0.4994, 0.8338, 0.0557], ["Ga", 0.5009, 0.333, 0.055], ["Ga", 0.6666, 0.6657, 0.0559], ["Ga", 0.8345, 0.0, 0.0551], ["Ga", 0.667, 0.1673, 0.0541], ["Ga", 0.8345, 0.4998, 0.0548], ["Ga", 0.0009, 0.834, 0.0551], ["Ga", 0.9993, 0.3322, 0.0541], ["N", 0.0, 0.5, 0.0687], ["N", 0.1667, 0.8333, 0.0687], ["N", 0.0, 0.0, 0.0687], ["N", 0.1667, 0.3333, 0.0687], ["N", 0.3333, 0.6667, 0.0687], ["N", 0.3333, 0.1667, 0.0687], ["N", 0.5, 0.5, 0.0687], ["N", 0.6667, 0.8333, 0.0687], ["N", 0.5, 0.0, 0.0687], ["N", 0.6667, 0.3333, 0.0687], ["N", 0.8333, 0.6667, 0.0687], ["N", 0.8333, 0.1667, 0.0687], ["Ga", 0.0, 0.5, 0.1103], ["Ga", 0.1667, 0.8333, 0.1103], ["Ga", 0.0, 0.0, 0.1103], ["Ga", 0.1667, 0.3333, 0.1103], ["Ga", 0.3333, 0.6667, 0.1103], ["Ga", 0.3333, 0.1667, 0.1103], ["Ga", 0.5, 0.5, 0.1103], ["Ga", 0.6667, 0.8333, 0.1103], ["Ga", 0.5, 0.0, 0.1103], ["Ga", 0.6667, 0.3333, 0.1103], ["Ga", 0.8333, 0.6667, 0.1103], ["Ga", 0.8333, 0.1667, 0.1103], ["N", 0.1667, 0.6667, 0.1239], ["N", 0.3333, 1.0, 0.1239], ["N", 0.1667, 0.1667, 0.1239], ["N", 0.3333, 0.5, 0.1239], ["N", 0.5, 0.8333, 0.1239], ["N", 0.5, 0.3333, 0.1239], ["N", 0.6667, 0.6667, 0.1239], ["N", 0.8333, 1.0, 0.1239], ["N", 0.6667, 0.1667, 0.1239], ["N", 0.8333, 0.5, 0.1239], ["N", 0.0, 0.8333, 0.1239], ["N", 1.0, 0.3333, 0.1239], ["Ga", 0.1667, 0.6667, 0.1655], ["Ga", 0.3333, 1.0, 0.1655], ["Ga", 0.1667, 0.1667, 0.1655], ["Ga", 0.3333, 0.5, 0.1655], ["Ga", 0.5, 0.8333, 0.1655], ["Ga", 0.5, 0.3333, 0.1655], ["Ga", 0.6667, 0.6667, 0.1655], ["Ga", 0.8333, 1.0, 0.1655], ["Ga", 0.6667, 0.1667, 0.1655], ["Ga", 0.8333, 0.5, 0.1655], ["Ga", 0.0, 0.8333, 0.1655], ["Ga", 1.0, 0.3333, 0.1655], ["N", 0.0, 0.5, 0.1791], ["N", 0.1667, 0.8333, 0.1791], ["N", 0.0, 0.0, 0.1791], ["N", 0.1667, 0.3333, 0.1791], ["N", 0.3333, 0.6667, 0.1791], ["N", 0.3333, 0.1667, 0.1791], ["N", 0.5, 0.5, 0.1791], ["N", 0.6667, 0.8333, 0.1791], ["N", 0.5, 0.0, 0.1791], ["N", 0.6667, 0.3333, 0.1791], ["N", 0.8333, 0.6667, 0.1791], ["N", 0.8333, 0.1667, 0.1791], ["Ga", 0.0, 0.5, 0.2206], ["Ga", 0.1667, 0.8333, 0.2206], ["Ga", 0.0, 0.0, 0.2206], ["Ga", 0.1667, 0.3333, 0.2206], ["Ga", 0.3333, 0.6667, 0.2206], ["Ga", 0.3333, 0.1667, 0.2206], ["Ga", 0.5, 0.5, 0.2206], ["Ga", 0.6667, 0.8333, 0.2206], ["Ga", 0.5, 0.0, 0.2206], ["Ga", 0.6667, 0.3333, 0.2206], ["Ga", 0.8333, 0.6667, 0.2206], ["Ga", 0.8333, 0.1667, 0.2206], ["N", 0.1667, 0.6667, 0.2342], ["N", 0.3333, 1.0, 0.2342], ["N", 0.1667, 0.1667, 0.2342], ["N", 0.3333, 0.5, 0.2342], ["N", 0.5, 0.8333, 0.2342], ["N", 0.5, 0.3333, 0.2342], ["N", 0.6667, 0.6667, 0.2342], ["N", 0.8333, 1.0, 0.2342], ["N", 0.6667, 0.1667, 0.2342], ["N", 0.8333, 0.5, 0.2342], ["N", 0.0, 0.8333, 0.2342], ["N", 1.0, 0.3333, 0.2342], ["H", 0.3333, 1.0, 0.2559], ["H", 0.1667, 0.1667, 0.2559], ["H", 0.3333, 0.5, 0.2559], ["H", 0.5, 0.8333, 0.2559], ["H", 0.6667, 0.6667, 0.2559], ["H", 0.6667, 0.1667, 0.2559], ["H", 0.8333, 0.5, 0.2559], ["H", 0.0, 0.8333, 0.2559], ["H", 1.0, 0.3333, 0.2559], ["O", 0.513, 0.9778, 0.9601], ["O", 0.8728, 0.3863, 0.7519], ["O", 0.6884, 0.3824, 0.6358], ["Zr", 0.4304, 0.9355, 0.7803], ["Si", 0.6915, 0.4253, 0.8666], ["Zr", 0.9007, 0.7573, 0.8705], ["O", 0.3859, 0.6135, 0.7402], ["O", 0.9396, 0.19, 0.8044], ["Zr", 0.2832, 0.9698, 0.7241], ["O", 0.3972, 0.3246, 0.6863], ["O", 0.4278, 0.0697, 0.8144], ["O", 0.8327, 0.5906, 0.7333], ["Si", 0.6518, 0.8602, 0.6922], ["Si", 0.7708, 0.0951, 0.8045], ["O", 0.9895, 0.8254, 0.6808], ["O", 0.1326, 0.2726, 0.7563], ["O", 0.9681, 0.4897, 0.6313], ["Zr", 0.2059, 0.9533, 0.831], ["O", 0.4371, 0.7657, 0.7887], ["O", 0.8815, 0.6599, 0.9105], ["O", 0.2374, 0.6018, 0.8492], ["O", 0.2457, 0.0984, 0.8613], ["O", 0.1462, 0.8621, 0.6346], ["O", 0.6337, 0.7106, 0.6824], ["Si", 0.2613, 0.7203, 0.8725], ["O", 0.854, 0.1764, 0.7294], ["O", 0.3542, 0.6345, 0.9638], ["Si", 0.1863, 0.1773, 0.9487], ["Si", 0.9204, 0.0667, 0.6558], ["Si", 0.809, 0.0262, 0.7441], ["O", 0.9135, 0.5895, 0.7848], ["O", 0.9529, 0.9481, 0.6358], ["O", 0.6475, 0.3657, 0.7607], ["Zr", 0.8501, 0.2721, 0.8959], ["O", 0.3219, 0.1835, 0.9626], ["O", 0.0468, 0.0197, 0.9589], ["Zr", 0.507, 0.0233, 0.9016], ["Zr", 0.3632, 0.8854, 0.6586], ["Si", 0.218, 0.0634, 0.8947], ["O", 0.4964, 0.8488, 0.6885], ["O", 0.6174, 0.8056, 0.9635], ["O", 0.8378, 0.6957, 0.9628], ["Zr", 0.1745, 0.5245, 0.932], ["O", 0.3609, 0.0461, 0.6853], ["Si", 0.9959, 0.8296, 0.6473], ["O", 0.2184, 0.7742, 0.6918], ["O", 0.6909, 0.1793, 0.812], ["O", 0.1237, 0.0991, 0.7963], ["O", 0.0403, 0.3609, 0.9105], ["O", 0.2272, 0.854, 0.7939], ["O", 0.3486, 0.198, 0.6348], ["O", 0.6175, 0.9182, 0.9166], ["O", 0.8904, 0.1509, 0.6322], ["Zr", 0.2371, 0.3422, 0.6713], ["O", 0.5873, 0.3199, 0.8416], ["O", 0.1799, 0.5476, 0.7756], ["O", 0.7153, 0.0303, 0.7725], ["Zr", 0.6916, 0.5239, 0.9339], ["O", 0.696, 0.8965, 0.7256], ["O", 0.3179, 0.8206, 0.7457], ["O", 0.1605, 0.4247, 0.7028], ["O", 0.4299, 0.8117, 0.8801], ["Zr", 0.047, 0.3757, 0.7391], ["Zr", 0.299, 0.6473, 0.7067], ["O", 0.1937, 0.3665, 0.6334], ["Si", 0.846, 0.5049, 0.6455], ["Zr", 0.0086, 0.819, 0.9394], ["Zr", 0.5532, 0.7245, 0.8884], ["Si", 0.0602, 0.1649, 0.8196], ["O", 0.0879, 0.8169, 0.7385], ["O", 0.7913, 0.0839, 0.9613], ["O", 0.0636, 0.9181, 0.8989], ["O", 0.2348, 0.8366, 0.8579], ["O", 0.5192, 0.5128, 0.6374], ["O", 0.2001, 0.1763, 0.9142], ["Zr", 0.1073, 0.6916, 0.7682], ["Zr", 0.9867, 0.6736, 0.7057], ["O", 0.5811, 0.7727, 0.633], ["O", 0.6889, 0.3918, 0.9612], ["O", 0.9782, 0.0436, 0.8431], ["O", 0.7557, 0.583, 0.8551], ["O", 0.8716, 0.6703, 0.6339], ["O", 0.3145, 0.7406, 0.6311], ["Si", 0.5666, 0.1691, 0.8334], ["O", 0.3359, 0.0343, 0.9081], ["O", 0.9412, 0.0113, 0.7538], ["O", 0.6207, 0.4134, 0.8974], ["O", 0.7804, 0.9809, 0.6745], ["O", 0.4858, 0.5783, 0.8597], ["O", 0.0072, 0.8208, 0.8357], ["O", 0.482, 0.0737, 0.7468], ["O", 0.167, 0.3078, 0.9597], ["Si", 0.3526, 0.6104, 0.7738], ["O", 0.5615, 0.0905, 0.8624], ["O", 0.6348, 0.2579, 0.697], ["O", 0.5181, 0.5208, 0.9619], ["O", 0.3867, 0.5156, 0.7944], ["O", 0.0948, 0.582, 0.7277], ["O", 0.499, 0.0487, 0.6357], ["Si", 0.8227, 0.9927, 0.8547], ["O", 0.6741, 0.184, 0.9172], ["Zr", 0.4865, 0.2407, 0.6655], ["Si", 0.5262, 0.6421, 0.655], ["Si", 0.1092, 0.1178, 0.761], ["O", 0.1523, 0.8171, 0.9609], ["O", 0.0568, 0.1522, 0.6749], ["Si", 0.4954, 0.643, 0.9466], ["O", 0.0456, 0.5124, 0.9611], ["O", 0.8203, 0.3935, 0.87], ["O", 0.2173, 0.0888, 0.744], ["O", 0.8271, 0.1088, 0.8748], ["O", 0.178, 0.6596, 0.9019], ["O", 0.1765, 0.3019, 0.8345], ["O", 0.3927, 0.5983, 0.9172], ["Si", 0.8071, 0.4913, 0.7604], ["Si", 0.6442, 0.9598, 0.9499], ["O", 0.373, 0.5793, 0.6718], ["Zr", 0.326, 0.4985, 0.8342], ["Zr", 0.6723, 0.2319, 0.7344], ["O", 0.7673, 0.8436, 0.8709], ["O", 0.6333, 0.6763, 0.9224], ["O", 0.7239, 0.9681, 0.827], ["O", 0.8684, 0.5213, 0.6786]]}, "definitions": "The barrier for holes is the channel's valence edge less the insulator's, and that for electrons is the insulator's conduction edge less the channel's. By our own rule, the glass's valence edge passes over one filled level for every 20 anions, which in oxides usually puts it 0.2 to 0.7 eV under the highest, and with nitrogen can put it further. Its conduction edge passes over up to as many empty levels that are spread over fewer than ten atoms.", "run_times": ["r²SCAN and HSE06 on the channel's crystal (4 atoms): 11 s on 16 vCPUs (Intel Xeon).", "melt, quench and vibrations of the glass with PET-MAD, 6 runs (108 atoms): 3,154 to 3,234 s each on 4 vCPUs (AMD EPYC).", "r²SCAN relaxation of the glass in the DFT code, 6 runs (108 atoms): 109 to 678 s each on 16 vCPUs (AMD EPYC, Intel Xeon).", "levels of the glass in the DFT code, once with HSE06 and twice with dielectric-dependent PBE0, 6 runs (108 atoms): 219 to 726 s each on 16 vCPUs (AMD EPYC, Intel Xeon).", "melt and quench of the insulator on the channel with PET-MAD, 10 runs (291 atoms): 801 to 1,720 s each on 16 vCPUs (AMD EPYC, Intel Xeon).", "r²SCAN relaxation of the stack in the DFT code, 10 runs (381 atoms): 300 to 501 s each on 16 vCPUs (AMD EPYC, Intel Xeon)."]}